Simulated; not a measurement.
{"formula": "RbAgVTe3", "space_group": "P2_1/m", "property": "orbital make-up of the electronic states", "method": {"name": "r²SCAN+rVV10, with Löwdin's projections of the states", "program": "our DFT code", "known_error": "In our tests on 61 crystals, our DFT code and VASP agreed within 0.05 eV on a centre and 1 point on a share nine times in ten, but another choice of orbitals often changes a share by 10 to 60% of itself, and typically moves a centre by 0.1 eV, or by 0.3 for an early metal's d and 0.7 for a metal's p."}, "notes": ["Our DFT code projects the states on free atoms' orbitals, made orthogonal by Löwdin's method, and our own script averages over energy, so counts and shares are approximate.", "A shell's centre is the mean energy of the middle 80% of its filled states, over all its element's atoms, and its marks are the means around their 10% and 90% points. Its count includes its share of the bonds, so a formally empty shell has one too.", "Energies are from the Fermi level, and states are counted down to −12 eV, or −17 for Rb 4p, V 3d, Te 5s and Te 5p. A shell may have gaps between its marks, so its centre is a mean and needn't be a level. Weight in a distant band can pull a mark far out, and the centre too.", "Densities of states are of both spins, and are converged to about 5%, except beside narrow peaks and in dips. Those at the Fermi level are averaged over about 0.1 eV, so beside a steep edge they take in its tail.", "The empty d shell of Rb isn't projected on, though those of Ca, Sr and Ba are. So the other atoms' figures take in part of that weight, and can read up to about a fifth higher than they would beside one of those three.", "The rest of the states lies in shells that aren't named, such as most elements' outer s, or in no orbital, as between the atoms. Most metals' empty p shells aren't projected on, so their neighbours' counts and shares take in part of that weight.", "These states are calculated without spin–orbit coupling, which would split Rb 4p and Te 5p.", "The remaining notes are on the crystal's structure and ground state.", "r²SCAN+rVV10 can give a metal moments that are too large, or that the real one lacks, and can choose the wrong order."], "structure": {"cell": {"a": 8.963, "b": 4.08, "c": 10.586, "beta": 113.45}, "sites": [["Rb", "2e", 0.2497, 0.25, 0.2735], ["Ag", "2e", 0.0689, 0.25, 0.6041], ["V", "2e", 0.6986, 0.25, 0.1664], ["Te", "2e", 0.116, 0.25, 0.8743], ["Te", "2e", 0.5312, 0.25, 0.8774], ["Te", "2e", 0.7286, 0.25, 0.4285]], "relaxed_in": "r²SCAN+rVV10", "starting_structure": "a calculated one from the Alexandria database"}, "values": {"filled_shells": {"Rb 4p": {"electrons_per_atom": 6.0, "centre_eV": -11.73, "lower_mark_eV": -12.1, "upper_mark_eV": -11.3}, "Ag 4d": {"electrons_per_atom": 9.8, "centre_eV": -4.8, "lower_mark_eV": -5.5, "upper_mark_eV": -3.1}, "V 3d": {"electrons_per_atom": 3.8, "centre_eV": -1.68, "lower_mark_eV": -4.0, "upper_mark_eV": -0.5}, "Te 5s": {"electrons_per_atom": 1.8, "centre_eV": -11.13, "lower_mark_eV": -12.1, "upper_mark_eV": -8.4}, "Te 5p": {"electrons_per_atom": 4.6, "centre_eV": -2.59, "lower_mark_eV": -4.8, "upper_mark_eV": -0.8}}, "states_at_the_fermi_level_per_eV_per_atom": 0.3, "mean_states_per_eV_per_atom_in_ranges_from_the_fermi_level": {"−1.5 to 0 eV": 0.65, "−0.3 to 0 eV": 0.25, "0 to 0.3 eV": 0.52, "0 to 1.5 eV": 0.28}, "shares_at_the_fermi_level_percent": {"V 3d": 54, "Te 5p": 38, "Ag 4d": 3, "the rest": 4}, "states_at_the_fermi_level_per_eV_per_atom_of_its_element": {"Ag 4d": 0.059, "V 3d": 0.97, "Te 5s": 0.002, "Te 5p": 0.23}}, "ground_state": {"method": "r²SCAN+rVV10", "program": "our DFT code", "energy_above_hull_meV_per_atom": 53, "magnetic_order": "antiferromagnetic"}, "notes_on_the_results": {"notes": ["Within 1.5 eV of the Fermi level the density of states, per eV and atom and averaged over about 0.1 eV, is highest (0.91) at −1.35 eV. It stays above half of that from −2.93 to −0.28 eV, which reaches beyond those 1.5 eV. Unaveraged, it is under 0.002, as in a gap or a very light band, from about +0.82 to +1.22 eV."]}, "run_times": {"this_property": ["Our DFT code, r²SCAN+rVV10 single point with density of states (24 atoms, 108 k-points, 512-point k-mesh for the density of states, spin-polarised): 8.6 min on 16 vCPUs (Intel Xeon)."]}}